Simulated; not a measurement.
{"formula": "PdPtBi", "space_group": "C2/m", "property": "optical response and colour of a metal", "method": {"name": "r²SCAN", "program": "dft", "known_error": "In our tests on 21 metals, its reflectance near 633 nm missed the measured one by 4 percentage points in the median, but by 19 to 28 in copper, TiN and AuAl₂, and in an earlier test by 38 in VN."}, "notes": ["The spectrum is that of independent particles, without local fields or spin–orbit coupling. The free electrons' damping isn't calculated, but taken as 0.1 eV. The transitions between bands are smeared by 0.1 eV, and their lifetimes, which would smooth peaks and dips, are left out.", "A reflectance is a flat surface's at normal incidence, and the colour is that of its mirror reflection in daylight. They and ε are means over polarisations. The film is free-standing and has that mean ε, and the sunlight is AM1.5G. The sphere is far smaller than the wavelength, and a value for a range is a mean over photon energy.", "The lowest plasmon is taken as the first energy at which ε₁ rises through zero with an ε₂ under 2, or under 5 if that zero is sharp. The strongest peak of energy loss can lie far higher. Over 8 eV ε₁ often grazes zero, so the plasmon can be many eV wide, and another zero could have counted. Its energy hasn't been tested against measurement."], "structure": {"cell": {"a": 8.808, "b": 4.178, "c": 6.858, "beta": 107.08}, "sites": [["Pd", "4i", 0.1265, 0, 0.4186], ["Pt", "4i", 0.4077, 0, 0.2929], ["Bi", "4i", 0.3109, 0, 0.8312]], "relaxed_in": "r²SCAN", "starting_structure": "a calculated one from the Alexandria database"}, "values": {"unscreened_plasma_energy_of_free_electrons_eV": 5.37, "least_unscreened_plasma_energy_over_polarisations_eV": 5.08, "polarisation_of_plasmon_and_onset": "in the direction in which the crystal conducts best", "lowest_plasmon_eV": 11.88, "interband_onset_eV": null, "reflectance_percent": {"450 nm": 54, "550 nm": 62, "633 nm": 65, "650 nm": 65}, "permittivity_at_633_nm": {"ε1": -10, "ε2": 21}, "interband_ε2": {"0.5 eV": 65, "0.75 eV": 50, "1 eV": 38, "1.25 eV": 31, "1.5 eV": 31, "2 eV": 19, "3 eV": 10, "5 eV": 6.8}, "plasmonic_quality_−ε1/ε2_at_633_nm": 0.49, "colour_CIELAB": {"L*": 83, "a*": 0, "b*": 7, "C*": 7}, "sunlight_absorbed_by_an_opaque_piece_percent": 34, "daylight_through_a_10_nm_film_percent": 24, "width_of_hyperbolic_range_eV": 0.0, "absorption_of_a_small_sphere_in_water_um2_per_um3": {"400 to 700 nm": 18, "700 to 1350 nm": 4.2}, "mean_interband_ε2_from_800_to_2500_nm": 41}, "ground_state": {"method": "r²SCAN", "program": "dft", "energy_above_hull_meV_per_atom": 39, "magnetic_order": "none"}, "notes_on_the_results": {"notes": ["The free electrons' plasma energy is 5.37 eV (5.7 at 44° from a, 5.3 at 27° from c and 5.1 along b). The plasmon is given for light polarised in the direction in which the crystal conducts best. That polarisation's ε₁ first rises through zero at 11.06 eV, but with an ε₂ of 2.1 that is too damped to count as a plasmon. With such a loss a zero counts only if its width is under a fifth of its energy, and this one's width is 5.16 eV. The lowest zero that is sharp, or has little loss, is the plasmon at 11.88 eV.", "For light polarised in the direction in which the crystal conducts best, the ε₂ of the transitions between bands is already over 1 at 0.3 eV, the lowest energy that is looked at, so no onset is given. A clear window, in which it stays under 1 just above the plasmon, is looked for only where the plasmon lies under 5 eV.", "At 633 nm, depending on the polarisation, the reflectance runs from 61 to 68%, a contrast of 7 points.", "The absorption of a small sphere of it in water has no strong, clear peak between 0.5 and 5 eV, but rises to 70 μm² per μm³ by 5 eV. The sphere's plasmon needs ε₁ near −3.5 and a small ε₂."]}, "run_times": {"this_property": ["r²SCAN single point with independent-particle optics (6 atoms, 480 k-points, 240-point k-mesh for the optics, 109 bands, k·p interpolation between the k-points): 1.9 min on 4 vCPUs (AMD EPYC)."]}}